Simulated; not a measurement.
{"material": "amorphous SiO₂/largely crystalline HfO₂ with an oxide layer of 50% Al and 50% Hg", "family": "dipole layers between amorphous silica and largely crystalline hafnia", "design": {"dopant": "Hg", "codopant": "Al", "share": 50}, "added_cations_1e14_per_cm2": {"Al": 3.63, "Hg": 3.63}, "method": "Learned potentials made this structure. NEP89 quenched the two films, and PET-MAD relaxed them, and then, with every mass set to 25 u, melted the middle of the stack at 5000 K, held it at 3200 K for 4.5 ps, cooled it to 1400 K in 9 ps and then to 100 K, and relaxed it. r²SCAN at 500 eV (PAW, Γ point, dipole correction) then relaxed it for up to 12 steps, towards 0.12 eV/Å. Atoms tagged 0 stayed where the potentials put them, and those tagged 2 moved as one body. The undoped stacks' and crystalline oxides' values were calculated beforehand in the DFT code, with the same PAW files. A threshold shift is the vacuum step of a blank, which is the same stack with a layer of HfO₂, less this stack's.", "check_against_measurements": "This method missed its check: for six elements, differences between mean shifts were 0.32 V off, where 0.25 was allowed and predicting no change gives 0.44. That supports a large change's direction, and not its size. The other quantities are unchecked. Measured with Al alone, in other stacks: +40 mV for each 10¹⁴/cm² (Suarez-Segovia et al., IEEE Electron Device Letters), and +0.12 V for 0.56 nm of its oxide (Zheng et al., IEEE Transactions on Electron Devices, 2022). No measured shift was compared for Hg.", "limits": "There is no silicon channel, gate metal or fixed charge, and the layer was put at the interface by hand. The potentials have no explicit long-range electrostatics. PET-MAD's energies favour large dipoles more than r²SCAN's do, so it probably exaggerates differences between layers. The slab's free faces can set its gap. The melt's height is fixed by an assumed volume for each oxide, which the added thickness mostly repeats.", "note": "This is one small glass. Its step scatters from glass to glass by 0.6 to 1.2 V, depending on the layer, so only the mean of many is a prediction. A state's shares are as the DFT code divides it among the atoms, and another division would give other shares.", "zero_of_the_shifts": "The blank only adds HfO₂ to HfO₂, which should shift nothing, yet its vacuum step lies 0.26 ± 0.05 V from that of the stack with no layer, for an unknown cause. So the zero of these shifts is unsure by about that much, and those from the blank were mostly more negative than the measured ones.", "threshold_shift_of_all_cells_V": {"mean": -0.323, "standard_error": 0.075, "cells": 103, "mean_from_the_stack_with_no_layer": -0.052}, "left_out_of_the_mean_because": "the gap was under 0.2 eV", "r2SCAN": {"vacuum_step_hafnia_less_silica_eV": -1.312, "slab_gap_eV": 0.031, "highest_filled_state_shares": {"O": 0.95, "Si": 0.0, "Hf": 0.04, "Al": 0.0, "Hg": 0.01}, "lowest_empty_state_shares": {"O": 0.84, "Si": 0.01, "Hf": 0.03, "Al": 0.0, "Hg": 0.12}, "threshold_shift_V": -0.084, "largest_force_left_eV_per_angstrom": 0.117, "dopants": {"Al": {"effective_coordination_number": 4.19, "oxygen_bond_angstrom": 1.783, "share_of_its_oxygens_on_Si": 0.29, "share_of_its_oxygens_on_Hf": 0.71}, "Hg": {"effective_coordination_number": 2.07, "oxygen_bond_angstrom": 2.163, "share_of_its_oxygens_on_Si": 0.44, "share_of_its_oxygens_on_Hf": 0.56}}, "Si_O_Si_bridges": 42, "oxygens_on_one_Si": 12, "O_O_bonds": 0}, "structure_from_the_learned_potentials": {"cell_angstrom": [10.5, 10.5, 29.0], "elements": "O O Si O Si O O O O O Si Si O O O O O O O Si O O Si O O O O O Si O O O O Si O Si O Si O O Si O O O Si O O O Si O Si Si Si Si Si O O O O O O O O O Si Si Si Si O Si O Si O O O Hf O O O O O O O Hf Hf O O O O O Hf Hf O O O O O O Hf Hf O O Hf O Hf O O Hf Hf O Hf Hf O O Hf O Hf O O Hf O O O O O O Hf O Hf O O Hf O O O Hf O Hf Hf O O Hf Hf O O Al O O Al O O Hg O Al Hg Hg O O O Al Hg O", "tags": "111011001000011111000100110010101011101010011011010000000011000001111111212212121112222111212211112111111221122112221222212122221122111211222112111111111111111111", "positions_angstrom": [[0.205, 3.499, 12.151], [10.36, 4.462, 9.747], [1.081, 0.661, 9.245], [2.556, 7.418, 8.821], [0.139, 1.97, 11.615], [7.379, 0.635, 16.248], [2.048, 0.667, 7.994], [3.734, 3.728, 6.06], [1.333, 9.687, 9.867], [0.396, 8.59, 7.777], [4.088, 7.032, 8.471], [5.14, 9.681, 6.942], [4.251, 5.845, 7.383], [0.423, 1.024, 12.847], [4.94, 8.249, 12.217], [8.139, 1.984, 14.166], [0.356, 7.449, 10.27], [9.194, 1.936, 10.836], [7.866, 5.01, 7.672], [4.957, 4.532, 6.745], [5.914, 10.472, 8.143], [8.035, 0.038, 9.629], [1.022, 4.642, 8.634], [4.654, 8.32, 7.681], [8.77, 4.484, 14.803], [6.471, 8.682, 10.225], [7.579, 8.41, 7.972], [7.849, 2.363, 8.411], [8.688, 0.823, 15.169], [9.134, 9.117, 5.9], [3.42, 2.14, 16.291], [1.551, 3.405, 7.722], [6.986, 4.22, 10.056], [1.189, 8.236, 9.125], [5.72, 10.391, 17.911], [0.952, 7.458, 11.814], [7.131, 8.542, 16.306], [7.139, 3.821, 8.491], [0.627, 5.91, 12.208], [9.204, 5.132, 5.528], [10.257, 4.836, 11.351], [6.347, 9.361, 5.866], [3.873, 10.435, 6.269], [2.378, 4.988, 9.459], [6.257, 9.875, 16.374], [7.524, 7.031, 5.785], [6.463, 6.288, 11.692], [10.135, 1.002, 8.576], [2.306, 0.413, 6.41], [1.284, 1.727, 10.447], [7.704, 5.474, 6.123], [7.001, 9.549, 8.967], [0.225, 5.644, 5.916], [2.143, 3.384, 6.181], [7.676, 8.526, 6.347], [5.615, 3.677, 7.962], [6.231, 4.824, 5.716], [2.024, 1.841, 5.677], [4.816, 6.73, 9.863], [7.098, 3.894, 12.702], [0.423, 7.21, 5.46], [0.58, 5.734, 7.51], [1.295, 9.807, 5.745], [1.266, 4.502, 5.352], [0.193, 8.676, 6.185], [5.684, 7.518, 11.003], [7.284, 4.917, 11.486], [8.786, 1.417, 9.358], [8.798, 5.418, 11.509], [7.604, 3.525, 14.221], [6.258, 3.67, 15.102], [3.439, 8.459, 12.772], [9.101, 6.818, 21.814], [1.033, 3.676, 15.381], [7.351, 9.571, 23.587], [5.604, 8.282, 23.208], [3.875, 0.232, 19.954], [2.105, 4.299, 21.624], [0.441, 8.174, 19.665], [3.855, 1.888, 23.646], [2.721, 10.291, 17.66], [0.101, 2.916, 19.956], [3.802, 8.119, 19.657], [9.107, 3.04, 23.212], [0.353, 0.455, 22.113], [5.609, 4.29, 21.627], [0.357, 1.889, 23.641], [4.56, 7.812, 17.045], [1.745, 10.375, 15.077], [7.238, 4.617, 17.738], [9.102, 8.283, 23.206], [8.987, 8.939, 19.506], [3.848, 9.573, 23.582], [7.352, 7.131, 23.634], [7.256, 2.857, 19.856], [2.037, 7.842, 17.65], [4.088, 5.519, 20.02], [7.109, 8.129, 19.502], [7.353, 5.7, 22.107], [7.431, 1.361, 18.468], [1.458, 2.086, 18.028], [2.066, 5.247, 18.113], [5.517, 9.221, 19.621], [0.665, 0.282, 19.971], [2.11, 9.349, 19.425], [3.85, 7.133, 23.633], [3.853, 4.328, 23.579], [1.822, 3.85, 19.531], [3.269, 8.987, 16.027], [0.348, 9.574, 23.578], [3.851, 5.702, 22.107], [3.65, 6.526, 18.267], [7.317, 5.409, 20.055], [7.357, 1.886, 23.648], [3.854, 0.455, 22.12], [0.355, 4.329, 23.575], [0.391, 6.632, 18.141], [5.607, 9.541, 21.629], [2.104, 6.821, 21.81], [5.607, 3.037, 23.214], [2.106, 1.569, 21.825], [5.726, 2.508, 17.841], [5.603, 6.815, 21.817], [9.994, 1.333, 15.953], [2.1, 9.545, 21.624], [9.105, 4.294, 21.624], [2.106, 3.04, 23.21], [5.606, 1.566, 21.832], [3.862, 1.484, 18.097], [9.04, 2.472, 18.143], [9.104, 1.569, 21.828], [7.354, 0.452, 22.12], [0.24, 5.47, 19.954], [9.182, 0.072, 18.413], [3.68, 2.982, 19.439], [2.102, 8.285, 23.203], [7.198, 0.149, 20.055], [5.703, 4.203, 19.481], [0.352, 5.704, 22.102], [7.358, 4.327, 23.582], [9.097, 9.544, 21.627], [8.934, 4.16, 19.356], [1.471, 1.746, 16.011], [0.353, 7.133, 23.629], [9.172, 7.617, 17.999], [1.29, 10.104, 13.351], [0.453, 8.592, 12.822], [0.146, 6.511, 15.888], [10.413, 1.47, 18.843], [8.939, 9.916, 14.434], [9.912, 4.838, 17.62], [7.157, 6.673, 17.224], [4.914, 10.022, 15.516], [10.142, 4.783, 15.838], [9.693, 8.206, 15.225], [2.432, 4.181, 13.837], [2.869, 9.942, 12.602], [4.811, 4.99, 17.587], [3.219, 7.968, 14.307], [5.916, 3.916, 16.73], [3.017, 4.662, 11.389], [2.579, 7.457, 11.773]]}, "structure_after_r2SCAN": {"cell_angstrom": [10.5, 10.5, 29.0], "elements": "O O Si O Si O O O O O Si Si O O O O O O O Si O O Si O O O O O Si O O O O Si O Si O Si O O Si O O O Si O O O Si O Si Si Si Si Si O O O O O O O O O Si Si Si Si O Si O Si O O O Hf O O O O O O O Hf Hf O O O O O Hf Hf O O O O O O Hf Hf O O Hf O Hf O O Hf Hf O Hf Hf O O Hf O Hf O O Hf O O O O O O Hf O Hf O O Hf O O O Hf O Hf Hf O O Hf Hf O O Al O O Al O O Hg O Al Hg Hg O O O Al Hg O", "tags": "111011001000011111000100110010101011101010011011010000000011000001111111212212121112222111212211112111111221122112221222212122221122111211222112111111111111111111", "positions_angstrom": [[0.27, 3.42, 12.137], [10.331, 4.444, 9.738], [1.078, 0.638, 9.235], [2.556, 7.418, 8.821], [0.123, 1.91, 11.601], [6.827, 0.527, 16.014], [2.048, 0.667, 7.994], [3.734, 3.728, 6.06], [1.313, 9.672, 9.888], [0.396, 8.59, 7.777], [4.088, 7.032, 8.471], [5.14, 9.681, 6.942], [4.251, 5.845, 7.383], [0.325, 0.963, 12.867], [4.853, 8.141, 12.245], [7.619, 1.789, 13.898], [0.3, 7.402, 10.19], [9.182, 1.926, 10.828], [7.866, 5.01, 7.672], [4.957, 4.532, 6.745], [5.914, 10.472, 8.143], [8.068, 0.013, 9.615], [1.022, 4.642, 8.634], [4.654, 8.32, 7.681], [8.266, 4.256, 14.642], [6.408, 8.744, 10.243], [7.579, 8.41, 7.972], [7.849, 2.363, 8.411], [8.126, 0.633, 14.919], [9.134, 9.117, 5.9], [2.87, 1.973, 16.043], [1.551, 3.405, 7.722], [6.962, 4.263, 10.018], [1.189, 8.236, 9.125], [5.166, 10.36, 17.689], [0.851, 7.371, 11.729], [6.59, 8.462, 16.122], [7.139, 3.821, 8.491], [0.533, 5.85, 12.159], [9.204, 5.132, 5.528], [10.207, 4.717, 11.352], [6.347, 9.361, 5.866], [3.873, 10.435, 6.269], [2.358, 4.978, 9.499], [5.694, 9.804, 16.178], [7.524, 7.031, 5.785], [6.579, 6.373, 11.641], [10.144, 1.017, 8.569], [2.306, 0.413, 6.41], [1.286, 1.663, 10.474], [7.704, 5.474, 6.123], [7.001, 9.549, 8.967], [0.225, 5.644, 5.916], [2.143, 3.384, 6.181], [7.676, 8.526, 6.347], [5.615, 3.677, 7.962], [6.231, 4.824, 5.716], [2.024, 1.841, 5.677], [4.815, 6.732, 9.87], [6.619, 3.854, 12.56], [0.423, 7.21, 5.46], [0.58, 5.734, 7.51], [1.295, 9.807, 5.745], [1.266, 4.502, 5.352], [0.193, 8.676, 6.185], [5.675, 7.535, 10.998], [7.173, 4.888, 11.47], [8.782, 1.407, 9.339], [8.728, 5.099, 11.718], [7.101, 3.336, 14.026], [5.751, 3.43, 14.911], [3.336, 8.319, 12.76], [8.487, 6.636, 21.564], [0.56, 3.531, 15.171], [6.737, 9.389, 23.337], [4.99, 8.1, 22.958], [3.298, 0.083, 19.708], [1.491, 4.116, 21.374], [-0.182, 8.047, 19.265], [3.241, 1.706, 23.396], [2.179, 10.146, 17.493], [-0.508, 2.739, 19.7], [3.12, 7.946, 19.544], [8.493, 2.857, 22.962], [-0.261, 0.272, 21.863], [4.995, 4.108, 21.377], [-0.257, 1.706, 23.391], [4.245, 7.911, 17.264], [1.33, 10.114, 14.981], [6.793, 4.541, 17.446], [8.488, 8.101, 22.956], [8.338, 8.811, 19.298], [3.234, 9.39, 23.332], [6.738, 6.948, 23.384], [6.695, 2.697, 19.635], [1.578, 7.646, 17.322], [3.512, 5.344, 19.776], [6.488, 7.971, 19.225], [6.739, 5.517, 21.858], [6.844, 1.219, 18.257], [0.865, 1.94, 17.748], [1.543, 5.115, 17.901], [4.857, 9.048, 19.317], [0.058, 0.133, 19.713], [1.507, 9.232, 19.215], [3.236, 6.95, 23.384], [3.239, 4.146, 23.33], [1.201, 3.69, 19.293], [2.733, 8.862, 15.892], [-0.266, 9.392, 23.328], [3.237, 5.519, 21.858], [3.12, 6.39, 18.122], [6.7, 5.248, 19.782], [6.743, 1.704, 23.399], [3.24, 0.272, 21.87], [-0.259, 4.147, 23.325], [-0.134, 6.452, 17.836], [4.993, 9.359, 21.379], [1.49, 6.639, 21.56], [4.993, 2.854, 22.964], [1.492, 1.386, 21.576], [5.156, 2.452, 17.638], [4.989, 6.633, 21.567], [9.461, 1.084, 15.688], [1.486, 9.362, 21.374], [8.491, 4.111, 21.374], [1.492, 2.858, 22.96], [4.992, 1.383, 21.582], [3.293, 1.367, 17.867], [8.45, 2.339, 17.868], [8.49, 1.387, 21.578], [6.74, 0.269, 21.871], [-0.349, 5.309, 19.683], [8.574, -0.081, 18.173], [3.079, 2.859, 19.181], [1.488, 8.102, 22.953], [6.617, -0.059, 19.797], [5.112, 4.009, 19.291], [-0.262, 5.521, 21.852], [6.744, 4.145, 23.332], [8.483, 9.362, 21.377], [8.37, 4.018, 19.115], [0.915, 1.615, 15.73], [-0.261, 6.951, 23.38], [8.536, 7.357, 17.797], [1.139, 9.968, 13.211], [0.282, 8.502, 12.712], [-0.416, 6.36, 15.649], [9.828, 1.313, 18.56], [8.286, 9.692, 14.2], [9.442, 4.64, 17.366], [6.546, 6.629, 17.099], [4.36, 9.898, 15.323], [9.664, 4.591, 15.584], [9.194, 8.037, 14.9], [2.347, 4.072, 13.895], [2.773, 9.812, 12.644], [4.387, 4.995, 17.313], [3.009, 7.737, 14.259], [5.438, 3.808, 16.511], [2.996, 4.624, 11.452], [2.476, 7.393, 11.704]]}, "run_times": ["melt and quench of 2 cells with the learned potential PET-MAD, 64 runs (162 atoms): 2,296 to 6,358 s each on 4 vCPUs (AMD EPYC, Intel Xeon).", "r²SCAN relaxation, 126 runs (162 atoms): 115 to 1,462 s each on 16 vCPUs (AMD EPYC, Intel Xeon).", "HSE06 single point, 4 runs (162 atoms): 617 to 666 s each on 16 vCPUs (AMD EPYC)."]}